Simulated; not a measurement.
{"formula": "NiZr6N4", "space_group": "Cmcm", "property": "orbital make-up of the electronic states", "method": {"name": "r²SCAN, with Löwdin's projections of the states", "program": "our DFT code", "known_error": "In our tests on 61 crystals, our DFT code and VASP agreed within 0.05 eV on a centre and 1 point on a share nine times in ten, but another choice of orbitals often changes a share by 10 to 60% of itself, and typically moves a centre by 0.1 eV, or by 0.3 for an early metal's d and 0.7 for a metal's p."}, "notes": ["Our DFT code projects the states on free atoms' orbitals, made orthogonal by Löwdin's method, and our own script averages over energy, so counts and shares are approximate.", "A shell's centre is the mean energy of the middle 80% of its filled states, over all its element's atoms, and its marks are the means around their 10% and 90% points. Its count includes its share of the bonds, so a formally empty shell has one too.", "What a shell has below the lowest energy that is counted, as in the 2s bands of N, O and F, is left out, so its count can be short.", "Energies are from the Fermi level, and states are counted down to −12 eV. A shell may have gaps between its marks, so its centre is a mean and needn't be a level. Weight in a distant band can pull a mark far out, and the centre too.", "Densities of states are of both spins, and are converged to about 5%, except beside narrow peaks and in dips. Those at the Fermi level are averaged over about 0.1 eV, so beside a steep edge they take in its tail.", "The rest of the states lies in shells that aren't named, such as most elements' outer s, or in no orbital, as between the atoms. Most metals' empty p shells aren't projected on, so their neighbours' counts and shares take in part of that weight."], "values": {"filled_shells": {"Ni 3d": {"electrons_per_atom": 8.8, "centre_eV": -2.45, "lower_mark_eV": -3.0, "upper_mark_eV": -1.3}, "Zr 4d": {"electrons_per_atom": 2.7, "centre_eV": -3.11, "lower_mark_eV": -6.0, "upper_mark_eV": -0.5}, "N 2p": {"electrons_per_atom": 4.1, "centre_eV": -5.16, "lower_mark_eV": -6.4, "upper_mark_eV": -3.7}}, "states_at_the_fermi_level_per_eV_per_atom": 0.45, "mean_states_per_eV_per_atom_in_ranges_from_the_fermi_level": {"−1.5 to 0 eV": 0.45, "−0.3 to 0 eV": 0.42, "0 to 0.3 eV": 0.42, "0 to 1.5 eV": 0.49}, "shares_at_the_fermi_level_percent": {"Zr 4d": 68, "Ni 3d": 13, "N 2p": 8, "the rest": 11}, "states_at_the_fermi_level_per_eV_per_atom_of_its_element": {"Ni 3d": 0.63, "Zr 4d": 0.56, "N 2p": 0.1}}, "structure": {"cell": {"a": 3.278, "b": 10.959, "c": 17.076}, "sites": [["Ni", "4c", 0, 0.1577, 0.25], ["Zr", "4a", 0, 0, 0], ["Zr", "4c", 0, 0.8391, 0.25], ["Zr", "8f", 0, 0.2751, 0.0797], ["Zr", "8f", 0, 0.4602, 0.6545], ["N", "8f", 0, 0.0941, 0.6211], ["N", "8f", 0, 0.3634, 0.5397]], "relaxed_in": "r²SCAN", "starting_structure": "a calculated one from the Alexandria database"}, "ground_state": {"method": "r²SCAN", "program": "our DFT code", "energy_above_hull_meV_per_atom": 0, "magnetic_order": "none"}, "notes_on_the_results": {"notes": ["Within 1.5 eV of the Fermi level the density of states, per eV and atom and averaged over about 0.1 eV, is highest (0.60) at +1.25 eV. Within 1.5 eV of the Fermi level it is lowest (0.31) at −0.80 eV."]}, "run_times": {"this_property": ["Our DFT code, r²SCAN single point with density of states (22 atoms, 363 k-points, 1,764-point k-mesh for the density of states): 2.8 min on 16 vCPUs (Intel Xeon)."]}}